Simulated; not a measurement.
{"reaction": "Ti(NEtMe)4 + NH3 → Ti(NH2)(NEtMe)3 + HNEtMe", "what": "Exchange of NEtMe in tetrakis(ethylmethylamido)titanium with NH3, in the gas", "ligands": {"NEtMe": "ethylmethylamido", "NH2": "amido"}, "about": "Each species is calculated as one uncharged molecule in vacuum, in its lowest form found, whatever its form in a real solid, liquid or vapour. Molecules are chosen to fill series, and some have never been made.", "series": ["Exchange of NEtMe in M(NEtMe)4 with NH3, in the gas", "Exchange of X in TiX4 with NH3, in the gas", "Exchange of NEtMe in Ti(NEtMe)4 with a co-reactant, in the gas"], "method": {"program": "The DFT code, in Gaussian basis sets, with all electrons and scalar relativity (X2C).", "structures": "Shapes, conformers and spins were searched with the learned potential OrbMol-v2. The lowest few of each spin were then relaxed in PBE0-D3(BJ), which also gave the harmonic vibrations. That used x2c-TZVPPall on C and H, and the energies' basis on other atoms.", "energies": "Single points on those structures, each with a search for lower electronic states, in x2c-TZVPPall (quadruple zeta from K on) with added diffuse functions, and with no counterpoise correction. Open shells are unrestricted, and so is a singlet where that lowers it. Each species has the spin that is lowest in ωB97M-V, which is the main method. ωB97M(2) is a double hybrid.", "thermal_terms": "An ideal gas at 1 bar, of rigid rotors with PBE0-D3(BJ)'s unscaled harmonic vibrations. The entropy of modes under about 100 cm⁻¹ is damped by Grimme's formula. Only one conformer counts, so entropies and free energies of floppy molecules are rough. All the methods share these terms, and the spin–orbit shift.", "charges_and_bond_orders": "Intrinsic charges and spin populations come from the DFT code's own form of intrinsic atomic orbitals, and bond orders are Wiberg–Mayer indices in similar orbitals.", "spin_orbit_coupling": "Only degenerate radicals' first-order lowering is counted, from their PBE0 orbitals, or for a free atom from the DFT code's built-in PBE atom."}, "check_against_measurements": "This reaction counts as unchecked, as the check had too few cases like it. On 30 measured exchange enthalpies (nearly all the mean, per ligand, of replacing all of a centre's halides, methyls or hydrides with HF or water), ωB97M-V is off by a mean of 5 kJ/mol (11%), and passes the marks that were set beforehand.", "check_of_the_search": "Of 139 random reactions that were searched again, with 2.5 times the effort and other random starts, 0 of 263 species and 2 of 32 saddles came out over 4 kJ/mol lower. The largest fall in a barrier was 41 kJ/mol (13%). The reaction enthalpies moved by a mean of 0.1 kJ/mol (0.04%). That leaves out 1 whose repeat hadn't ended.", "products_less_reactants": {"enthalpy_at_298_K_kJ_per_mol": {"ωB97M-V": 7.7, "PBE0-D3(BJ)": 10.9, "r²SCAN-D4": 9.3, "ωB97M(2)": 11.4}, "agreement": "The 4 values agree on its sign. They span 4 kJ/mol, or 48% of ωB97M-V's.", "its_parts_kJ_per_mol": {"ωB97M-V electronic energy": 7.9, "spin–orbit shift": 0.0, "PBE0-D3(BJ) zero-point energy": 2.9, "heating to 298 K": -3.1}, "PBE0-D3(BJ)_entropy_at_298_K_J_per_mol_K": 40, "ωB97M-V_Gibbs_energy_at_1_bar_kJ_per_mol": {"298 K": -4, "500 K": -14, "700 K": -25}, "D3(BJ)_dispersion's_part_of_PBE0's_value_kJ_per_mol": 15.4}, "barrier": {"path": "One step, in the reactant's spin, in which one molecule of the co-reactant binds to the centre, and passes a hydrogen to the leaving ligand's donor atom. No other mechanism was searched, and one may be faster. Any complex of the two reactants isn't calculated here. Where a Lewis acid meets a base such as NH3 or H2O, the barrier from their complex can be higher by 100 kJ/mol or more.", "search": "It's the lowest found in 48 tries with the learned potential OrbMol-v2, refined in PBE0-D3(BJ). Only the potential's own saddle, which lies close by, was followed downhill to both sides.", "check_against_measurements": "This kind of step is unchecked, as the check had no such case. A check on 9 measured activation energies (of β-hydride elimination from alkyls of B, Al and Ga, and of the decay of SiH4, Si2H6 and GeH4) missed its marks, as only 5 gave a saddle in PBE0. With ωB97M-V added for such saddles, 9 of the same cases give one, and ωB97M-V is off by a mean of 10 kJ/mol (6.3%), and most on Si2H6, whose saddle lies under its products. Its changes between like molecules are 83% off, and too few are clear for a verdict.", "from_the_separate_reactants_to_the_saddle_without_tunnelling": {"enthalpy_at_298_K_kJ_per_mol": {"ωB97M-V": 52.7, "PBE0-D3(BJ)": 45.6, "r²SCAN-D4": 42.6, "ωB97M(2)": 48.7}, "agreement": "The 4 values agree on its sign. They span 10 kJ/mol, or 19% of ωB97M-V's.", "its_parts_kJ_per_mol": {"ωB97M-V electronic energy": 59.9, "spin–orbit shift": 0.0, "PBE0-D3(BJ) zero-point energy": -0.5, "heating to 298 K": -6.7}, "PBE0-D3(BJ)_entropy_at_298_K_J_per_mol_K": -182, "ωB97M-V_Gibbs_energy_at_1_bar_kJ_per_mol": {"298 K": 107, "500 K": 143, "700 K": 177}, "D3(BJ)_dispersion's_part_of_PBE0's_value_kJ_per_mol": -23.6}, "saddle_in_PBE0-D3(BJ)": {"imaginary_wavenumber_cm⁻¹": 1191, "breaking": [{"bond": "N–H", "length_Å": 1.272, "order": 0.46}, {"bond": "Ti–N", "length_Å": 2.214, "order": 0.42}], "forming": [{"bond": "N–H", "length_Å": 1.293, "order": 0.41}, {"bond": "Ti–N", "length_Å": 2.252, "order": 0.35}], "moving_hydrogen's_intrinsic_charge_e": 0.28, "centre's_intrinsic_charge_e": 1.35, "atoms_Å": "Ti 0.000 0.000 0.000; C 1.150 3.480 -1.644; C 0.604 2.934 -0.332; N 1.030 1.585 -0.032; C 2.415 1.511 0.376; H 0.823 2.860 -2.481; H 2.242 3.508 -1.650; H 0.793 4.498 -1.811; H -0.485 2.952 -0.359; H 0.909 3.600 0.490; H 3.110 1.761 -0.436; H 2.615 2.207 1.204; H 2.659 0.506 0.721; C 1.409 -0.370 3.732; C 0.208 0.202 2.991; N -0.170 -0.535 1.810; C -0.672 -1.856 2.068; H 1.212 -1.373 4.114; H 1.666 0.262 4.585; H 2.276 -0.424 3.071; H 0.426 1.230 2.693; H -0.649 0.253 3.681; H 0.086 -2.530 2.492; H -1.523 -1.839 2.765; H -1.030 -2.323 1.144; C -2.808 2.215 1.495; C -2.774 0.836 0.849; N -1.781 0.710 -0.200; C -2.267 1.262 -1.440; H -1.848 2.431 1.968; H -3.588 2.266 2.258; H -3.009 3.000 0.763; H -2.569 0.095 1.622; H -3.769 0.603 0.440; H -1.502 1.223 -2.214; H -2.561 2.316 -1.333; H -3.152 0.724 -1.809; C -1.960 -2.496 -1.526; C -1.236 -1.654 -2.555; N -0.106 -0.941 -2.001; C 0.634 -0.255 -3.038; H -1.285 -3.225 -1.071; H -2.781 -3.047 -1.987; H -2.379 -1.866 -0.738; H -0.886 -2.305 -3.372; H -1.948 -0.956 -3.018; H 0.062 0.562 -3.499; H 0.921 -0.941 -3.849; H 1.548 0.182 -2.628; N 1.553 -1.599 -0.325; H 0.768 -1.612 -1.325; H 2.504 -1.394 -0.600; H 1.585 -2.373 0.324"}}, "rates": {"method": "Transition-state theory for this one path, with no tunnelling or recrossing, for a free precursor molecule in 100 Pa of the co-reactant. It's capped where the step or its reverse would outrun the collisions of hard spheres 5 Å across. Where the two bind by over about 90 kJ/mol, most of the precursor can be held as their complex, and reacts more slowly than this. It's the forward rate alone, in the high-pressure limit, so a small molecule at a reactor's pressure can be far slower, and a surface far faster. The rates aren't checked against measurements, and an error of 10 kJ/mol changes one 8-fold at 300 °C. The methods share their entropies, whose error can be tenfold too, and isn't in the spread.", "200 °C": {"log10_of_the_rate_per_s": {"ωB97M-V": -5.2, "PBE0-D3(BJ)": -4.4, "r²SCAN-D4": -4.1, "ωB97M(2)": -4.8}, "spread_across_methods_in_powers_of_ten": 1.1, "in_ωB97M-V": {"set_by": "the saddle", "ΔH_kJ_per_mol": 53, "log10_of_the_prefactor_of_exp(−ΔH/RT)_per_s": 0.7}}, "300 °C": {"log10_of_the_rate_per_s": {"ωB97M-V": -4.1, "PBE0-D3(BJ)": -3.4, "r²SCAN-D4": -3.2, "ωB97M(2)": -3.7}, "spread_across_methods_in_powers_of_ten": 0.9, "in_ωB97M-V": {"set_by": "the saddle", "ΔH_kJ_per_mol": 54, "log10_of_the_prefactor_of_exp(−ΔH/RT)_per_s": 0.9}}, "400 °C": {"log10_of_the_rate_per_s": {"ωB97M-V": -3.2, "PBE0-D3(BJ)": -2.7, "r²SCAN-D4": -2.4, "ωB97M(2)": -2.9}, "spread_across_methods_in_powers_of_ten": 0.8, "in_ωB97M-V": {"set_by": "the saddle", "ΔH_kJ_per_mol": 55, "log10_of_the_prefactor_of_exp(−ΔH/RT)_per_s": 1.1}}}, "species": [{"species": "Ti(NEtMe)4", "name": "tetrakis(ethylmethylamido)titanium", "formula": "C12H32N4Ti", "spin": "singlet", "starts_relaxed": {"by the learned potential": 48, "by DFT, until clearly higher": 2}, "in_PBE0-D3(BJ)": {"bonds_to_the_centre": [{"ligand": "NEtMe", "count": 4, "distances_Å": {"Ti–N": 1.903}, "bond_order": 0.96, "relaxed_force_constant_N_per_m": 300, "ligand's_intrinsic_charge_e": -0.33}], "angles_degrees": {"N–Ti–N": [109, 110]}, "centre's_charge_e": {"intrinsic": 1.32, "Bader": 2.12}, "dipole_moment_D": 0.1, "highest_filled_level_eV": -5.7, "orbital_gap_eV": 5.26, "zero_point_energy_kJ_per_mol": 1155.6, "entropy_at_298_K_J_per_mol_K": 714, "strongest_harmonic_infrared_bands_[cm⁻¹,km/mol]": [[910, 160], [1018, 405], [2959, 164], [2969, 560], [3120, 181]], "atoms_Å": "Ti 0.000 0.000 0.000; C 3.824 1.124 -0.043; C 2.542 1.394 -0.819; N 1.346 1.345 -0.012; C 1.185 2.476 0.869; H 3.786 0.136 0.421; H 3.981 1.861 0.747; H 4.691 1.159 -0.706; H 2.448 0.657 -1.621; H 2.617 2.377 -1.309; H 1.965 2.529 1.641; H 1.209 3.425 0.314; H 0.224 2.422 1.387; C 0.140 -3.539 1.696; C -0.631 -2.227 1.670; N 0.192 -1.040 1.581; C 1.014 -0.799 2.735; H 0.758 -3.638 0.803; H -0.550 -4.386 1.731; H 0.790 -3.607 2.569; H -1.272 -2.167 2.564; H -1.315 -2.242 0.812; H 0.414 -0.781 3.658; H 1.794 -1.560 2.870; H 1.516 0.165 2.644; C -4.020 -0.152 0.178; C -2.849 0.539 0.865; N -1.727 0.800 -0.004; C -1.958 1.853 -0.962; H -4.423 0.451 -0.638; H -4.830 -0.333 0.887; H -3.706 -1.112 -0.237; H -3.200 1.484 1.309; H -2.505 -0.082 1.696; H -1.040 2.071 -1.518; H -2.271 2.785 -0.469; H -2.729 1.597 -1.701; C -1.557 -2.440 -2.688; C -0.692 -1.188 -2.681; N 0.198 -1.095 -1.547; C 1.332 -1.982 -1.619; H -0.953 -3.349 -2.703; H -2.205 -2.459 -3.567; H -2.189 -2.468 -1.798; H -0.107 -1.145 -3.613; H -1.345 -0.311 -2.686; H 1.948 -1.775 -2.507; H 1.047 -3.042 -1.659; H 1.973 -1.857 -0.742"}}, {"species": "NH3", "name": "ammonia", "formula": "H3N", "smiles": "N", "spin": "singlet"}, {"species": "Ti(NH2)(NEtMe)3", "name": "amidotris(ethylmethylamido)titanium", "formula": "C9H26N4Ti", "spin": "singlet", "starts_relaxed": {"by the learned potential": 48, "by DFT, until clearly higher": 2}, "in_PBE0-D3(BJ)": {"bonds_to_the_centre": [{"ligand": "NH2", "count": 1, "distances_Å": {"Ti–N": 1.925}, "bond_order": 0.92, "relaxed_force_constant_N_per_m": 283, "ligand's_intrinsic_charge_e": -0.42}, {"ligand": "NEtMe", "count": 2, "distances_Å": {"Ti–N": 1.9}, "bond_order": 0.98, "relaxed_force_constant_N_per_m": 310, "ligand's_intrinsic_charge_e": -0.32}, {"ligand": "NEtMe", "count": 1, "distances_Å": {"Ti–N": 1.885}, "bond_order": 1.01, "relaxed_force_constant_N_per_m": 305, "ligand's_intrinsic_charge_e": -0.29}], "angles_degrees": {"N–Ti–N": [106, 107, 109, 112, 114]}, "centre's_charge_e": {"intrinsic": 1.34, "Bader": 2.13}, "dipole_moment_D": 0.42, "highest_filled_level_eV": -5.89, "orbital_gap_eV": 5.55, "zero_point_energy_kJ_per_mol": 931.3, "entropy_at_298_K_J_per_mol_K": 638, "strongest_harmonic_infrared_bands_[cm⁻¹,km/mol]": [[672, 178], [1015, 228], [2972, 349], [2977, 224], [3123, 206]], "atoms_Å": "Ti 0.000 0.000 0.000; N -0.937 -1.662 -0.259; H -1.854 -1.901 0.092; H -0.560 -2.460 -0.749; C 0.165 3.694 -1.404; C -0.888 2.739 -0.859; N -0.638 1.351 -1.174; C -0.937 1.007 -2.544; H 1.145 3.459 -0.984; H -0.080 4.727 -1.145; H 0.241 3.635 -2.492; H -0.930 2.846 0.227; H -1.876 3.031 -1.247; H -1.977 1.258 -2.802; H -0.810 -0.065 -2.704; H -0.287 1.527 -3.261; C 3.678 1.378 -0.650; C 2.697 0.432 -1.328; N 1.823 -0.254 -0.407; C 2.459 -1.296 0.365; H 3.138 2.136 -0.079; H 4.342 0.849 0.036; H 4.301 1.883 -1.390; H 2.078 1.000 -2.026; H 3.256 -0.304 -1.925; H 3.258 -0.916 1.015; H 2.897 -2.068 -0.284; H 1.728 -1.793 1.011; C 0.970 2.625 2.828; C 0.847 1.113 2.693; N -0.162 0.696 1.751; C -1.518 0.812 2.227; H 1.741 2.886 3.557; H 0.034 3.078 3.160; H 1.240 3.069 1.868; H 0.639 0.674 3.681; H 1.809 0.709 2.369; H -2.226 0.488 1.455; H -1.695 0.188 3.114; H -1.791 1.845 2.483"}}, {"species": "HNEtMe", "name": "ethylmethylamine", "formula": "C3H9N", "smiles": "CCNC", "spin": "singlet"}], "run_times": ["search over shapes, conformers and spins, with the learned potential OrbMol-v2, 4 runs (4 to 49 atoms): 11 to 715 s each on 4 vCPUs (AMD EPYC).", "PBE0-D3(BJ) relaxations and vibrations, in the DFT code (49 atoms): 437 s on 32 vCPUs (AMD EPYC).", "single points in four functionals, with PBE0's charges and bond orders, in the DFT code, 2 runs (49 to 53 atoms): 184 to 211 s each on 32 vCPUs (AMD EPYC).", "PBE0-D3(BJ) relaxations and vibrations, in the DFT code, 2 runs (4 to 13 atoms): 7 to 25 s each on 4 vCPUs (AMD EPYC).", "single points in four functionals, with PBE0's charges and bond orders, in the DFT code, 2 runs (4 to 13 atoms): 15 to 39 s each on 4 vCPUs (AMD EPYC).", "PBE0-D3(BJ) relaxations and vibrations, in the DFT code (40 atoms): 552 s on 16 vCPUs (AMD EPYC).", "single points in four functionals, with PBE0's charges and bond orders, in the DFT code (40 atoms): 219 s on 16 vCPUs (AMD EPYC).", "search for the saddle point, with the learned potential OrbMol-v2 (53 atoms): 5,414 s on 4 vCPUs (AMD EPYC).", "PBE0-D3(BJ) saddle search and vibrations, in the DFT code (53 atoms): 282 s on 32 vCPUs (AMD EPYC)."]}